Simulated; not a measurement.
{"pair": "Cl–Os", "atomic_numbers": [17, 76], "series": ["Short-range repulsion between Cl and another atom", "Short-range repulsion between Os and another atom"], "about": "The energy of two neutral atoms as they're pushed together, over that of the separate atoms in the same method. It sets how an ion scatters and slows in plasma etching, sputtering and implantation. Each value is that of the lowest electronic state found with the nuclei at rest. A real collision can be too fast to stay in that state, and can eject electrons, and in a solid the neighbours change the last few eV.", "method": "All-electron calculations in PySCF, spin-unrestricted, with scalar relativity (spin-free X2C), Gaussian nuclei, density fitting and no spin–orbit coupling. The basis is Dyall's uncontracted all-electron triple-zeta one, to which we added even-tempered diffuse functions, and d and f functions in its gaps. It has no counterpoise correction. Of the functionals, r²SCAN is the main one, and only ωB97M-V has a term for dispersion.", "search": "At each distance r²SCAN searched the spins and the numbers of filled σ, π, δ and φ orbitals, in the like double-zeta basis, with real orbitals and the symmetry C2v. It moved one electron at a time, tried the neighbouring distances' configurations and orbitals, and tried opposite spins on the two atoms. The other methods ranked up to twelve of its configurations within 2 eV of its lowest, in that basis. Its own lowest few and each of theirs were then run in the triple-zeta basis, where each method gives its lowest. They all start from r²SCAN's orbitals, so they can miss a state that it puts higher or lacks, as where Hartree–Fock would part the two spins further, or slide into another of the same symmetry. No solution's stability was tested, so one may be a saddle point, and too high. For each free atom, up to eight within 2 eV were run in every method. A d-block atom was also run from every high-spin filling of its s and d orbitals, and of their hybrids. Under about 100 eV, Hartree–Fock then made a like search of its own for the pair, and gives the lower of its two results. MP2 and CCSD(T) weren't run on that search's states.", "correlated_methods": "CCSD(T) is unrestricted MP2 in the triple-zeta basis, plus the difference between CCSD(T) and MP2 in the double-zeta one, without its highest empty orbitals. For the pair it's the lowest over the configurations that are lowest in r²SCAN, ωB97M-V or MP2. A run with an amplitude over 0.6 has broken down, and isn't counted, for the pair or for an atom. CCSD(T) also needs the same Hartree–Fock determinant in both bases. So under 100 eV it isn't given where a jump in the difference between their MP2 correlation energies suggests otherwise, as at about 0.2% of points. MP2 and CCSD(T) correlate the outer 35 of the 93 electrons, and are given only at distances where a gap still lies between those and the rest. In MP2 tests of four heavy pairs that freeze shallow shells, that raised the repulsion by up to 4% at 20 to 110 eV, and by up to 16% at a few eV.", "formulas": "ZBL, Kr–C and Molière aren't calculations of this pair. They're the general screened Coulomb formulas that simulators of sputtering and implantation use, with the last two on Firsov's screening length, as in SDTrimSP's manual (Mutzke et al., report IPP 2019-02).", "numerical_checks": "A sample of 89 pairs was searched again, about twice as widely. Atoms with open d shells are the hardest to search, and there is one such atom in 39 of those pairs, and two in 14. Of the sample's 1845 distances, the second search was over 0.05 eV lower at 5 (at worst by 0.08 eV, for Mg–La at 2.2 Å, or 4% of its energy of 2.11 eV), and the first at 4 (at worst by 0.12 eV, for Br–Zr at 2 Å, or 7.1% of its energy of -1.67 eV). At 24 test geometries of 12 pairs, a much finer grid, exact integrals on the same density, and dropping fewer nearly dependent functions each moved r²SCAN's repulsion by at most 0.004 eV, and at most 0.7%.", "lab_check": "This sort of pair hasn't been checked against measurements, which we have only for pairs of noble gases. Pairs of noble gases missed our check against 26 curves of 14 pairs, which were fitted to the scattering of fast beams between 1954 and 1974, and mostly come from one review (Leonas, Sov. Phys. Usp. 15, 266 (1973)). At the middles of those curves, from 0.4 to 78 eV, r²SCAN's closest approach is off by a mean 5.4% (the mark was 5%, the signed mean is +3.7% and the worst 13%), CCSD(T)'s by 5.4% and the ZBL formula's by 9.7%. In its changes between pairs, of a mean 0.61 Å, r²SCAN is off by 21% (the mark was a third), with the right sign in 219 of the 222 over 0.1 Å.", "doubts": ["All the methods lack spin–orbit coupling, which is strong in Os. In rough tests of six pairs with W, Pt, Pb or Bi (smeared r²SCAN without spin, in the double-zeta basis), it raised the repulsion by 8 to 48% at 2 to 5 eV, and moved it by up to 5% near 35 eV, and by at most 0.6% over 200 eV. So the last few eV are probably too low, and the free atom's spin needn't be the real one's."], "free_atoms_in_r²SCAN": {"Cl": {"spin": 1, "highest_filled_level_eV": -8.44}, "Os": {"spin": 4, "highest_filled_level_eV": -5.02}}, "energies_eV": [{"distance_Å": 0.3, "r²SCAN": 7520.5, "LDA": 7504.3, "PBE0": 7517.3, "ωB97M-V": 7520.9, "Hartree–Fock": 7526.4, "ZBL": 8169.4, "Kr–C": 7626.8, "Molière": 8074.2}, {"distance_Å": 0.35, "r²SCAN": 5035.6, "LDA": 5021.4, "PBE0": 5033.0, "ωB97M-V": 5036.2, "Hartree–Fock": 5041.6, "ZBL": 5490.8, "Kr–C": 5111.3, "Molière": 5657.8}, {"distance_Å": 0.4, "r²SCAN": 3482.6, "LDA": 3470.3, "PBE0": 3480.5, "ωB97M-V": 3483.3, "Hartree–Fock": 3488.4, "ZBL": 3818.6, "Kr–C": 3536.5, "Molière": 4089.0}, {"distance_Å": 0.45, "r²SCAN": 2454.0, "LDA": 2443.6, "PBE0": 2452.3, "ωB97M-V": 2454.5, "Hartree–Fock": 2458.7, "ZBL": 2729.3, "Kr–C": 2510.7, "Molière": 3021.1}, {"distance_Å": 0.5, "r²SCAN": 1764.2, "LDA": 1755.4, "PBE0": 1763.1, "ωB97M-V": 1764.8, "Hartree–Fock": 1768.6, "ZBL": 1994.7, "Kr–C": 1821.0, "Molière": 2268.5}, {"distance_Å": 0.6, "r²SCAN": 974.6, "LDA": 967.7, "PBE0": 974.1, "ωB97M-V": 975.2, "Hartree–Fock": 979.2, "MP2": 974.5, "CCSD(T)": 976.0, "ZBL": 1122.5, "Kr–C": 1008.3, "Molière": 1323.7}, {"distance_Å": 0.7, "r²SCAN": 574.8, "LDA": 569.1, "PBE0": 574.7, "ωB97M-V": 575.6, "Hartree–Fock": 579.9, "MP2": 574.3, "CCSD(T)": 575.9, "ZBL": 665.7, "Kr–C": 588.6, "Molière": 797.2}, {"distance_Å": 0.8, "r²SCAN": 347.4, "LDA": 342.5, "PBE0": 347.4, "ωB97M-V": 348.2, "Hartree–Fock": 353.3, "MP2": 346.5, "CCSD(T)": 348.5, "ZBL": 410.4, "Kr–C": 357.2, "Molière": 490.7}, {"distance_Å": 0.9, "r²SCAN": 211.5, "LDA": 207.5, "PBE0": 211.7, "ωB97M-V": 212.5, "Hartree–Fock": 217.2, "MP2": 210.5, "CCSD(T)": 212.5, "ZBL": 260.8, "Kr–C": 223.1, "Molière": 306.9}, {"distance_Å": 1.0, "r²SCAN": 129.7, "LDA": 126.4, "PBE0": 129.9, "ωB97M-V": 130.8, "Hartree–Fock": 135.1, "MP2": 128.7, "CCSD(T)": 130.6, "ZBL": 170.0, "Kr–C": 142.4, "Molière": 194.4}, {"distance_Å": 1.1, "r²SCAN": 80.57, "LDA": 77.35, "PBE0": 80.75, "ωB97M-V": 81.5, "Hartree–Fock": 85.64, "MP2": 79.45, "CCSD(T)": 81.19, "ZBL": 113.2, "Kr–C": 92.32, "Molière": 124.4}, {"distance_Å": 1.2, "r²SCAN": 49.53, "LDA": 46.63, "PBE0": 49.69, "ωB97M-V": 50.4, "Hartree–Fock": 54.94, "MP2": 48.34, "CCSD(T)": 50.07, "ZBL": 76.85, "Kr–C": 60.62, "Molière": 80.27}, {"distance_Å": 1.3, "r²SCAN": 30.03, "LDA": 27.39, "PBE0": 30.2, "ωB97M-V": 30.85, "Hartree–Fock": 35.23, "MP2": 28.96, "CCSD(T)": 30.54, "ZBL": 53.09, "Kr–C": 40.2, "Molière": 52.16}, {"distance_Å": 1.4, "r²SCAN": 17.6, "LDA": 15.18, "PBE0": 17.77, "ωB97M-V": 18.36, "Hartree–Fock": 22.09, "MP2": 16.7, "CCSD(T)": 18.09, "ZBL": 37.26, "Kr–C": 26.86, "Molière": 34.09}, {"distance_Å": 1.5, "r²SCAN": 9.277, "LDA": 7.43, "PBE0": 9.564, "ωB97M-V": 10.14, "Hartree–Fock": 13.37, "MP2": 8.973, "CCSD(T)": 10.04, "ZBL": 26.54, "Kr–C": 18.06, "Molière": 22.4}, {"distance_Å": 1.6, "r²SCAN": 3.834, "LDA": 2.272, "PBE0": 4.125, "ωB97M-V": 4.632, "Hartree–Fock": 7.602, "MP2": 3.778, "CCSD(T)": 4.579, "ZBL": 19.15, "Kr–C": 12.21, "Molière": 14.78}, {"distance_Å": 1.8, "r²SCAN": -1.688, "LDA": -2.913, "PBE0": -1.406, "ωB97M-V": -1.049, "Hartree–Fock": 1.423, "MP2": -1.488, "CCSD(T)": -0.997, "ZBL": 10.33, "Kr–C": 5.653, "Molière": 6.509}, {"distance_Å": 2.0, "r²SCAN": -3.471, "LDA": -4.43, "PBE0": -3.205, "ωB97M-V": -2.97, "Hartree–Fock": -1.293, "MP2": -3.114, "CCSD(T)": -2.833, "ZBL": 5.8, "Kr–C": 2.652, "Molière": 2.902}], "closest_approach": {"about": "The turning point of a head-on collision with that energy in the centre-of-mass frame, by interpolating each method's energies.", "values": [{"energy_eV": 1, "distance_Å": {"r²SCAN": 1.677, "LDA": 1.634, "PBE0": 1.687, "ωB97M-V": 1.702, "Hartree–Fock": 1.822, "MP2": 1.679, "CCSD(T)": 1.702, "ZBL": 2.675, "Kr–C": 2.262, "Molière": 2.268}, "formulas'_errors_in_%_of_r²SCAN's_distance": {"ZBL": 59.5, "Kr–C": 34.8, "Molière": 35.2}, "of_the_methods_but_Hartree–Fock": {"spread_in_%_of_r²SCAN's_distance": 4.1, "against_ZBL": "all stop the atoms closer together"}}, {"energy_eV": 3, "distance_Å": {"r²SCAN": 1.621, "LDA": 1.582, "PBE0": 1.628, "ωB97M-V": 1.641, "Hartree–Fock": 1.732, "MP2": 1.62, "CCSD(T)": 1.64, "ZBL": 2.242, "Kr–C": 1.967, "Molière": 1.992}, "formulas'_errors_in_%_of_r²SCAN's_distance": {"ZBL": 38.4, "Kr–C": 21.4, "Molière": 22.9}, "of_the_methods_but_Hartree–Fock": {"spread_in_%_of_r²SCAN's_distance": 3.6, "against_ZBL": "all stop the atoms closer together"}}, {"energy_eV": 10, "distance_Å": {"r²SCAN": 1.489, "LDA": 1.462, "PBE0": 1.494, "ωB97M-V": 1.502, "Hartree–Fock": 1.553, "MP2": 1.484, "CCSD(T)": 1.501, "ZBL": 1.811, "Kr–C": 1.652, "Molière": 1.695}, "formulas'_errors_in_%_of_r²SCAN's_distance": {"ZBL": 21.6, "Kr–C": 10.9, "Molière": 13.8}, "of_the_methods_but_Hartree–Fock": {"spread_in_%_of_r²SCAN's_distance": 2.7, "against_ZBL": "all stop the atoms closer together"}}, {"energy_eV": 30, "distance_Å": {"r²SCAN": 1.3, "LDA": 1.283, "PBE0": 1.301, "ωB97M-V": 1.306, "Hartree–Fock": 1.335, "MP2": 1.293, "CCSD(T)": 1.304, "ZBL": 1.463, "Kr–C": 1.372, "Molière": 1.43}, "formulas'_errors_in_%_of_r²SCAN's_distance": {"ZBL": 12.5, "Kr–C": 5.6, "Molière": 10.0}, "of_the_methods_but_Hartree–Fock": {"spread_in_%_of_r²SCAN's_distance": 1.7, "against_ZBL": "all stop the atoms closer together"}}, {"energy_eV": 100, "distance_Å": {"r²SCAN": 1.055, "LDA": 1.048, "PBE0": 1.055, "ωB97M-V": 1.057, "Hartree–Fock": 1.066, "MP2": 1.052, "CCSD(T)": 1.056, "ZBL": 1.132, "Kr–C": 1.081, "Molière": 1.15}, "formulas'_errors_in_%_of_r²SCAN's_distance": {"ZBL": 7.3, "Kr–C": 2.5, "Molière": 9.0}, "of_the_methods_but_Hartree–Fock": {"spread_in_%_of_r²SCAN's_distance": 0.9, "against_ZBL": "all stop the atoms closer together"}}, {"energy_eV": 300, "distance_Å": {"r²SCAN": 0.829, "LDA": 0.826, "PBE0": 0.829, "ωB97M-V": 0.83, "Hartree–Fock": 0.833, "MP2": 0.829, "CCSD(T)": 0.83, "ZBL": 0.868, "Kr–C": 0.836, "Molière": 0.905}, "formulas'_errors_in_%_of_r²SCAN's_distance": {"ZBL": 4.7, "Kr–C": 0.8, "Molière": 9.1}, "of_the_methods_but_Hartree–Fock": {"spread_in_%_of_r²SCAN's_distance": 0.5, "against_ZBL": "all stop the atoms closer together"}}, {"energy_eV": 1000, "distance_Å": {"r²SCAN": 0.595, "LDA": 0.594, "PBE0": 0.595, "ωB97M-V": 0.596, "Hartree–Fock": 0.596, "ZBL": 0.621, "Kr–C": 0.601, "Molière": 0.655}, "formulas'_errors_in_%_of_r²SCAN's_distance": {"ZBL": 4.4, "Kr–C": 1.0, "Molière": 10.0}, "of_the_methods_but_Hartree–Fock": {"spread_in_%_of_r²SCAN's_distance": 0.2, "against_ZBL": "all stop the atoms closer together"}}, {"energy_eV": 3000, "distance_Å": {"r²SCAN": 0.421, "LDA": 0.4204, "PBE0": 0.4209, "ωB97M-V": 0.421, "Hartree–Fock": 0.4212, "ZBL": 0.4355, "Kr–C": 0.4236, "Molière": 0.4512}, "formulas'_errors_in_%_of_r²SCAN's_distance": {"ZBL": 3.5, "Kr–C": 0.6, "Molière": 7.2}, "of_the_methods_but_Hartree–Fock": {"spread_in_%_of_r²SCAN's_distance": 0.1, "against_ZBL": "all stop the atoms closer together"}}]}, "momentum_transfer_cross_section": {"about": "The classical scattering integral of 1 − cos θ over the impact area, at that energy in the centre-of-mass frame, by our own quadrature. A calculated curve counts only where it's positive, so the pair's attraction is left out. The nuclear stopping is the energy that the moving atom loses to one at rest, integrated over the impact area, and so is that area times half its loss in a head-on collision. It's for the elements' mean masses, and leaves out electronic stopping.", "values": [{"energy_eV": 100, "area_Å²": {"r²SCAN": 4.04, "LDA": 3.97, "PBE0": 4.04, "ωB97M-V": 4.05, "Hartree–Fock": 4.15, "MP2": 4.01, "CCSD(T)": 4.05, "ZBL": 4.7, "Kr–C": 4.26, "Molière": 4.74}, "formulas'_errors_in_%_of_r²SCAN's_area": {"ZBL": 16.3, "Kr–C": 5.4, "Molière": 17.5}, "nuclear_stopping": {"Cl on Os": {"energy_in_the_laboratory_eV": 119, "eV_Å²": {"r²SCAN": 127.0, "ZBL": 148.0}}, "Os on Cl": {"energy_in_the_laboratory_eV": 637, "eV_Å²": {"r²SCAN": 681.0, "ZBL": 792.0}}}}, {"energy_eV": 300, "area_Å²": {"r²SCAN": 2.57, "LDA": 2.55, "PBE0": 2.57, "ωB97M-V": 2.58, "Hartree–Fock": 2.6, "MP2": 2.56, "CCSD(T)": 2.58, "ZBL": 2.84, "Kr–C": 2.63, "Molière": 3.04}, "formulas'_errors_in_%_of_r²SCAN's_area": {"ZBL": 10.4, "Kr–C": 2.2, "Molière": 18.1}, "nuclear_stopping": {"Cl on Os": {"energy_in_the_laboratory_eV": 356, "eV_Å²": {"r²SCAN": 242.0, "ZBL": 267.0}}, "Os on Cl": {"energy_in_the_laboratory_eV": 1910, "eV_Å²": {"r²SCAN": 1300.0, "ZBL": 1440.0}}}}, {"energy_eV": 1000, "area_Å²": {"r²SCAN": 1.4, "LDA": 1.39, "PBE0": 1.4, "ωB97M-V": 1.4, "Hartree–Fock": 1.4, "ZBL": 1.51, "Kr–C": 1.41, "Molière": 1.67}, "formulas'_errors_in_%_of_r²SCAN's_area": {"ZBL": 8.1, "Kr–C": 1.1, "Molière": 19.9}, "nuclear_stopping": {"Cl on Os": {"energy_in_the_laboratory_eV": 1186, "eV_Å²": {"r²SCAN": 439.0, "ZBL": 474.0}}, "Os on Cl": {"energy_in_the_laboratory_eV": 6366, "eV_Å²": {"r²SCAN": 2350.0, "ZBL": 2550.0}}}}, {"energy_eV": 3000, "area_Å²": {"r²SCAN": 0.719, "LDA": 0.717, "PBE0": 0.719, "ωB97M-V": 0.719, "Hartree–Fock": 0.72, "ZBL": 0.775, "Kr–C": 0.731, "Molière": 0.852}, "formulas'_errors_in_%_of_r²SCAN's_area": {"ZBL": 7.8, "Kr–C": 1.6, "Molière": 18.5}, "nuclear_stopping": {"Cl on Os": {"energy_in_the_laboratory_eV": 3559, "eV_Å²": {"r²SCAN": 678.0, "ZBL": 731.0}}, "Os on Cl": {"energy_in_the_laboratory_eV": 19098, "eV_Å²": {"r²SCAN": 3640.0, "ZBL": 3920.0}}}}]}, "electronic_states": {"about": "In r²SCAN. The screening is the energy as a share of the bare nuclei's repulsion. The spin is the excess of electrons with one spin over those with the other, or 2S. Where S² is well over S(S + 1), the determinant mixes several spin states, and its spin needn't be the true ground state's. Other methods' spins are given where their lowest configuration's differs. A dipole is positive if the second atom's end is. The next configuration's energy is over the lowest's, and is given only where one that was run lies within 1 eV. It has to differ in its numbers of σ, π, δ or φ electrons, or of doubly filled orbitals.", "values": [{"distance_Å": 0.3, "screening": 0.121, "electrons": "33 σ, 40 π, 16 δ, 4 φ", "spin": 1, "S²": 0.76, "highest_filled_level_eV": -5.75, "dipole_D": -2.74, "starts_tried": 7}, {"distance_Å": 0.35, "screening": 0.0947, "electrons": "34 σ, 39 π, 16 δ, 4 φ", "spin": 1, "S²": 0.76, "highest_filled_level_eV": -5.53, "dipole_D": -3.76, "next_configuration_eV": 0.45, "starts_tried": 10}, {"distance_Å": 0.4, "screening": 0.0749, "electrons": "34 σ, 39 π, 16 δ, 4 φ", "spin": 1, "S²": 0.76, "highest_filled_level_eV": -5.31, "dipole_D": -2.75, "starts_tried": 9}, {"distance_Å": 0.45, "screening": 0.0594, "electrons": "34 σ, 39 π, 16 δ, 4 φ", "spin": 1, "S²": 0.76, "highest_filled_level_eV": -5.36, "dipole_D": -2.51, "starts_tried": 6}, {"distance_Å": 0.5, "screening": 0.0474, "electrons": "34 σ, 39 π, 16 δ, 4 φ", "spin": 1, "S²": 0.76, "highest_filled_level_eV": -5.59, "dipole_D": -2.26, "starts_tried": 6}, {"distance_Å": 0.6, "screening": 0.0314, "electrons": "33 σ, 40 π, 16 δ, 4 φ", "spin": 1, "S²": 0.76, "highest_filled_level_eV": -5.82, "dipole_D": 0.28, "next_configuration_eV": 0.01, "starts_tried": 6}, {"distance_Å": 0.7, "screening": 0.0216, "electrons": "34 σ, 39 π, 16 δ, 4 φ", "spin": 1, "S²": 0.75, "highest_filled_level_eV": -6.17, "dipole_D": 0.16, "next_configuration_eV": 0.1, "starts_tried": 6}, {"distance_Å": 0.8, "screening": 0.0149, "electrons": "34 σ, 39 π, 16 δ, 4 φ", "spin": 1, "S²": 0.75, "highest_filled_level_eV": -5.26, "dipole_D": 2.1, "starts_tried": 10}, {"distance_Å": 0.9, "screening": 0.0102, "electrons": "35 σ, 38 π, 16 δ, 4 φ", "spin": 3, "S²": 3.76, "highest_filled_level_eV": -4.52, "dipole_D": -1.37, "spin_in_other_methods": {"LDA": 1, "ωB97M-V": 1, "CCSD(T)": 1}, "next_configuration_eV": 0.22, "starts_tried": 14}, {"distance_Å": 1.0, "screening": 0.00697, "electrons": "35 σ, 38 π, 16 δ, 4 φ", "spin": 3, "S²": 3.76, "highest_filled_level_eV": -5.47, "dipole_D": -0.32, "starts_tried": 11}, {"distance_Å": 1.1, "screening": 0.00476, "electrons": "36 σ, 37 π, 16 δ, 4 φ", "spin": 1, "S²": 0.76, "highest_filled_level_eV": -4.75, "dipole_D": -0.53, "spin_in_other_methods": {"Hartree–Fock": 3}, "next_configuration_eV": 0.26, "starts_tried": 17}, {"distance_Å": 1.2, "screening": 0.00319, "electrons": "36 σ, 37 π, 16 δ, 4 φ", "spin": 1, "S²": 0.76, "highest_filled_level_eV": -4.5, "dipole_D": 0.04, "starts_tried": 14}, {"distance_Å": 1.3, "screening": 0.0021, "electrons": "36 σ, 37 π, 16 δ, 4 φ", "spin": 1, "S²": 0.76, "highest_filled_level_eV": -4.46, "dipole_D": 0.22, "next_configuration_eV": 0.7, "starts_tried": 14}, {"distance_Å": 1.4, "screening": 0.00132, "electrons": "36 σ, 37 π, 16 δ, 4 φ", "spin": 1, "S²": 0.77, "highest_filled_level_eV": -4.56, "dipole_D": 0.22, "spin_in_other_methods": {"Hartree–Fock": 3}, "next_configuration_eV": 0.12, "starts_tried": 19}, {"distance_Å": 1.5, "screening": 0.000748, "electrons": "36 σ, 38 π, 15 δ, 4 φ", "spin": 3, "S²": 3.78, "highest_filled_level_eV": -5.12, "dipole_D": 0.69, "spin_in_other_methods": {"LDA": 1, "MP2": 1}, "next_configuration_eV": 0.38, "starts_tried": 21}, {"distance_Å": 1.6, "screening": 0.00033, "electrons": "36 σ, 38 π, 15 δ, 4 φ", "spin": 3, "S²": 3.78, "highest_filled_level_eV": -5.27, "dipole_D": 0.7, "next_configuration_eV": 0.81, "starts_tried": 21}, {"distance_Å": 1.8, "screening": -0.000163, "electrons": "36 σ, 38 π, 15 δ, 4 φ", "spin": 3, "S²": 3.78, "highest_filled_level_eV": -5.04, "dipole_D": 0.95, "next_configuration_eV": 0.87, "starts_tried": 17}, {"distance_Å": 2.0, "screening": -0.000373, "electrons": "36 σ, 38 π, 15 δ, 4 φ", "spin": 3, "S²": 3.79, "highest_filled_level_eV": -5.04, "dipole_D": 1.54, "spin_in_other_methods": {"Hartree–Fock": 5}, "next_configuration_eV": 0.47, "starts_tried": 17}]}, "convergence_with_the_basis": [{"distance_Å": 0.4, "r²SCAN_eV": {"double_zeta": 3513.4, "triple_zeta": 3482.6, "quadruple_zeta": 3478.3}, "triple_over_quadruple_in_%": 0.1}, {"distance_Å": 0.8, "r²SCAN_eV": {"double_zeta": 353.6, "triple_zeta": 347.4, "quadruple_zeta": 346.1}, "triple_over_quadruple_in_%": 0.4}, {"distance_Å": 1.3, "r²SCAN_eV": {"double_zeta": 31.23, "triple_zeta": 30.03, "quadruple_zeta": 29.82}, "triple_over_quadruple_in_%": 0.7}, {"distance_Å": 1.6, "r²SCAN_eV": {"double_zeta": 4.185, "triple_zeta": 3.834, "quadruple_zeta": 3.776}, "triple_over_quadruple_in_%": 1.5}], "against_VASP": {"about": "How close VASP's PAW files can come. These are other runs than those above: r²SCAN without spin and with Fermi smearing of 0.3 eV, for the pair and its atoms, so that both codes treat spin and occupations alike. The values are free energies. VASP had its PBE-made files, a cubic box of 11 Å and the stated cutoff. Its error is against PySCF with all electrons, and includes those of its frozen cores, its overlapping spheres, its cutoff and its box, and that of PySCF's basis. The box's reached 3.5% in tests with Cs, at 3 eV. VASP's error is given as a percentage only where the all-electron repulsion is over 3 eV. A null is a run that didn't converge or finish, as VASP's may not where its spheres overlap far.", "values": [{"distance_Å": 1.0, "all_electrons_eV": 128.7, "VASP_eV": {"Cl and Os at 400 eV": 101.2, "Cl and Os_pv at 400 eV": 115.0, "Cl_h and Os_sv_GW at 900 eV": 121.3}, "error_in_%": {"Cl and Os at 400 eV": -21.4, "Cl and Os_pv at 400 eV": -10.6, "Cl_h and Os_sv_GW at 900 eV": -5.8}}, {"distance_Å": 1.1, "all_electrons_eV": 78.72, "VASP_eV": {"Cl and Os at 400 eV": 71.23, "Cl and Os_pv at 400 eV": 77.47, "Cl_h and Os_sv_GW at 900 eV": 76.17}, "error_in_%": {"Cl and Os at 400 eV": -9.5, "Cl and Os_pv at 400 eV": -1.6, "Cl_h and Os_sv_GW at 900 eV": -3.2}}, {"distance_Å": 1.2, "all_electrons_eV": 47.68, "VASP_eV": {"Cl and Os at 400 eV": 48.52, "Cl and Os_pv at 400 eV": 50.6, "Cl_h and Os_sv_GW at 900 eV": 47.01}, "error_in_%": {"Cl and Os at 400 eV": 1.8, "Cl and Os_pv at 400 eV": 6.1, "Cl_h and Os_sv_GW at 900 eV": -1.4}}, {"distance_Å": 1.3, "all_electrons_eV": 28.18, "VASP_eV": {"Cl and Os at 400 eV": 31.17, "Cl and Os_pv at 400 eV": 31.36, "Cl_h and Os_sv_GW at 900 eV": 27.99}, "error_in_%": {"Cl and Os at 400 eV": 10.6, "Cl and Os_pv at 400 eV": 11.3, "Cl_h and Os_sv_GW at 900 eV": -0.7}}, {"distance_Å": 1.4, "all_electrons_eV": 15.71, "VASP_eV": {"Cl and Os at 400 eV": 18.32, "Cl and Os_pv at 400 eV": 17.93, "Cl_h and Os_sv_GW at 900 eV": 15.62}, "error_in_%": {"Cl and Os at 400 eV": 16.6, "Cl and Os_pv at 400 eV": 14.1, "Cl_h and Os_sv_GW at 900 eV": -0.6}}, {"distance_Å": 1.5, "all_electrons_eV": 7.687, "VASP_eV": {"Cl and Os at 400 eV": 9.325, "Cl and Os_pv at 400 eV": 8.918, "Cl_h and Os_sv_GW at 900 eV": 7.625}, "error_in_%": {"Cl and Os at 400 eV": 21.3, "Cl and Os_pv at 400 eV": 16.0, "Cl_h and Os_sv_GW at 900 eV": -0.8}}, {"distance_Å": 1.6, "all_electrons_eV": 2.554, "VASP_eV": {"Cl and Os at 400 eV": 3.425, "Cl and Os_pv at 400 eV": 3.139, "Cl_h and Os_sv_GW at 900 eV": 2.51}}, {"distance_Å": 1.8, "all_electrons_eV": -2.611, "VASP_eV": {"Cl and Os at 400 eV": -2.399, "Cl and Os_pv at 400 eV": -2.494, "Cl_h and Os_sv_GW at 900 eV": -2.633}}, {"distance_Å": 2.0, "all_electrons_eV": -4.248, "VASP_eV": {"Cl and Os at 400 eV": -4.179, "Cl and Os_pv at 400 eV": -4.207, "Cl_h and Os_sv_GW at 900 eV": -4.261}}, {"distance_Å": 2.2, "all_electrons_eV": -4.367, "VASP_eV": {"Cl and Os at 400 eV": -4.329, "Cl and Os_pv at 400 eV": -4.336, "Cl_h and Os_sv_GW at 900 eV": -4.372}}]}, "run_times": ["a free atom's levels in PySCF, in r²SCAN and then Hartree–Fock, to choose its frozen core, 2 runs (1 atoms): 2 to 20 s each on 16 vCPUs (AMD EPYC).", "all-electron runs of a free atom in PySCF: a search of its configurations in r²SCAN, and then LDA, PBE0, ωB97M-V, Hartree–Fock, MP2 and CCSD(T), 2 runs (1 atoms): 6 to 362 s each on 16 vCPUs (AMD EPYC).", "all-electron runs of the pair at each distance in PySCF: a search of its configurations in r²SCAN, and then LDA, PBE0, ωB97M-V, Hartree–Fock, MP2 and CCSD(T) (2 atoms): 3,662 s on 32 vCPUs (Intel Xeon).", "a search of the pair's configurations, in all-electron Hartree–Fock in PySCF (2 atoms): 1,889 s on 16 vCPUs (AMD EPYC).", "all-electron runs of a free atom in PySCF, from each high-spin filling of its s and d orbitals: r²SCAN, LDA, PBE0, ωB97M-V, Hartree–Fock, MP2 and CCSD(T) (1 atoms): 756 s on 16 vCPUs (AMD EPYC).", "all-electron r²SCAN single points without spin in PySCF, of the pair and its atoms (2 atoms): 157 s on 16 vCPUs (Intel Xeon)."]}